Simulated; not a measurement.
{"material": "amorphous SiO₂/largely crystalline HfO₂ with an oxide layer of 50% Ge and 50% La, at 3.6×10¹⁴ cations/cm²", "family": "thinner and thicker dipole layers between amorphous silica and largely crystalline hafnia", "design": {"dopant": "La", "codopant": "Ge", "share": 50, "cations": 4}, "added_cations_1e14_per_cm2": {"Ge": 1.81, "La": 1.81}, "method": "Learned potentials made this structure. NEP89 quenched the two films, and PET-MAD relaxed them, and then, with every mass set to 25 u, melted the middle of the stack at 5000 K, held it at 3200 K for 4.5 ps, cooled it to 1400 K in 9 ps and then to 100 K, and relaxed it. r²SCAN at 500 eV (PAW, Γ point, dipole correction) then relaxed it for up to 12 steps, towards 0.12 eV/Å. Atoms tagged 0 stayed where the potentials put them, and those tagged 2 moved as one body. The undoped stacks' and crystalline oxides' values were calculated beforehand in the DFT code, with the same PAW files. A threshold shift is the vacuum step of a blank, which is the same stack with a layer of HfO₂, less this stack's. The blank's layer has as many cations as this one. What HSE06 adds to the blank is taken from a blank with eight. No cell was tested for whether bonds still join the silica to the hafnia.", "check_against_measurements": "At this dose the method failed its check. With La, Al and Y, mean shifts from the blank were 0.165 V off, where predicting no shift gives 0.166, though the three came out in the measured order. From the stack with no layer, which wasn't the check's zero, they were 0.05 V off. The measured values were interpolated or scaled from other doses, and the other elements and quantities are unchecked at this one. No measured shift was compared for Ge. Measured with La alone, in other stacks: −55 mV for each 10¹⁴/cm² (Suarez-Segovia et al., IEEE Electron Device Letters), and −0.35 V from a cap of unknown dose (Sato et al., VLSI Symposium 2008).", "limits": "There is no silicon channel, gate metal or fixed charge, and the layer was put at the interface by hand. The potentials have no explicit long-range electrostatics. PET-MAD's energies favour large dipoles more than r²SCAN's do, so it probably exaggerates differences between layers. The slab's free faces can set its gap. The melt's height is fixed by an assumed volume for each oxide, which the added thickness mostly repeats.", "note": "This is one small glass. Its step scatters from glass to glass by 0.6 to 1.2 V, depending on the layer, so only the mean of many is a prediction. A state's shares are as the DFT code divides it among the atoms, and another division would give other shares.", "zero_of_the_shifts": "The blank only adds HfO₂ to HfO₂, which should shift nothing, yet its vacuum step lies 0.21 ± 0.05 V from that of the stack with no layer, for an unknown cause. So the zero of these shifts is unsure by about that much, and those from the blank were mostly more negative than the measured ones.", "threshold_shift_of_all_cells_V": {"mean": -0.225, "standard_error": 0.069, "cells": 127, "mean_from_the_stack_with_no_layer": -0.007}, "r2SCAN": {"vacuum_step_hafnia_less_silica_eV": -2.45, "slab_gap_eV": 3.596, "highest_filled_state_shares": {"Si": 0.03, "O": 0.92, "Hf": 0.01, "Ge": 0.0, "La": 0.04}, "lowest_empty_state_shares": {"Si": 0.01, "O": 0.4, "Hf": 0.59, "Ge": 0.0, "La": 0.01}, "threshold_shift_V": 0.042, "largest_force_left_eV_per_angstrom": 0.099, "dopants": {"Ge": {"effective_coordination_number": 3.88, "oxygen_bond_angstrom": 1.752, "share_of_its_oxygens_on_Si": 0.25, "share_of_its_oxygens_on_Hf": 0.88}, "La": {"effective_coordination_number": 4.41, "oxygen_bond_angstrom": 2.335, "share_of_its_oxygens_on_Si": 0.44, "share_of_its_oxygens_on_Hf": 0.67}}, "Si_O_Si_bridges": 40, "oxygens_on_one_Si": 16, "O_O_bonds": 0}, "structure_from_the_learned_potentials": {"cell_angstrom": [10.5, 10.5, 28.0], "elements": "Si O O O O O Si O O O O O Si Si O Si O O O Si O O O Si O Si Si Si O O Si Si O Si Si Si O O O Si Si O Si O O Si O O O O O Si O Si O O O O Si O Si O Si O O O O O O O O O O O O O O O Hf Hf O O O O O Hf Hf Hf Hf O O O O O O O Hf O Hf Hf O Hf O Hf Hf O O O O O Hf O O O O O O Hf O O O Hf O O Hf Hf O Hf O O Hf O Hf Hf O Hf O O O O O O Hf Hf O Ge La La Ge O O O O O O", "tags": "11011111001111111000010010000111011000100000100000101010101000101110011111122212122121211121221121222221222111211212211212111112221221221112221111111111111", "positions_angstrom": [[9.945, 2.129, 11.838], [1.975, 4.288, 14.258], [5.498, 1.942, 7.773], [8.116, 7.311, 17.179], [8.388, 5.629, 11.946], [3.763, 7.576, 10.14], [2.492, 6.721, 9.44], [0.504, 1.077, 12.562], [8.62, 5.064, 6.673], [3.021, 6.167, 7.979], [2.988, 0.452, 12.008], [6.356, 4.275, 11.096], [5.227, 8.147, 10.557], [5.279, 3.45, 11.99], [9.63, 9.633, 14.461], [9.674, 5.022, 12.735], [6.105, 6.919, 11.246], [2.45, 4.68, 5.77], [6.457, 4.384, 8.002], [3.416, 8.642, 6.234], [3.221, 0.674, 7.413], [7.885, 5.837, 9.399], [1.993, 8.897, 7.03], [6.089, 3.212, 6.951], [4.533, 5.85, 14.552], [8.752, 9.887, 7.295], [2.376, 6.126, 6.465], [6.188, 8.374, 7.785], [5.011, 3.895, 5.947], [5.483, 1.752, 11.832], [5.357, 4.462, 15.008], [4.378, 0.606, 11.233], [9.232, 0.253, 5.996], [7.184, 5.681, 10.875], [0.016, 6.725, 19.218], [0.744, 7.982, 7.557], [3.233, 3.182, 7.766], [9.786, 8.64, 7.468], [1.188, 7.67, 9.086], [7.53, 5.58, 7.789], [8.826, 3.444, 6.574], [0.48, 1.343, 7.613], [0.002, 1.269, 6.054], [3.533, 9.895, 5.204], [2.042, 5.625, 10.46], [3.462, 3.5, 6.166], [7.404, 2.807, 6.103], [4.726, 8.61, 7.167], [8.807, 0.345, 8.615], [3.287, 2.171, 5.26], [4.087, 8.433, 14.526], [3.953, 1.818, 8.315], [0.262, 6.25, 12.88], [2.821, 0.724, 5.807], [3.799, 3.837, 11.728], [9.991, 2.781, 5.647], [5.693, 3.556, 13.618], [9.069, 2.975, 8.116], [4.334, 7.166, 15.579], [6.768, 6.92, 7.367], [9.789, 1.638, 8.674], [0.836, 6.633, 6.627], [1.702, 0.029, 12.876], [7.237, 9.408, 7.121], [3.987, 1.285, 9.816], [10.15, 1.846, 10.23], [7.417, 1.998, 15.361], [3.229, 7.18, 5.553], [1.272, 0.677, 5.293], [9.286, 4.56, 14.251], [10.358, 3.716, 12.024], [6.178, 8.595, 9.345], [4.044, 5.303, 18.988], [0.541, 8.041, 18.47], [9.088, 4.078, 17.028], [10.115, 5.45, 22.747], [2.058, 5.455, 22.786], [7.626, 3.707, 20.978], [10.382, 3.957, 18.617], [0.91, 0.2, 22.367], [6.954, 9.458, 15.599], [10.152, 3.699, 20.79], [2.059, 8.949, 22.786], [0.057, 6.221, 15.707], [4.859, 5.461, 22.728], [10.113, 0.143, 18.736], [3.49, 8.954, 21.252], [0.315, 0.274, 15.688], [4.386, 3.576, 18.143], [0.079, 2.117, 15.279], [4.861, 1.961, 22.73], [2.242, 0.318, 14.465], [10.152, 7.201, 20.79], [4.901, 7.206, 20.769], [9.103, 0.212, 16.986], [3.368, 9.066, 19.116], [8.743, 5.457, 21.274], [1.286, 3.571, 17.359], [8.742, 1.957, 21.274], [0.91, 7.202, 22.369], [7.628, 7.209, 20.979], [6.151, 0.209, 22.362], [4.86, 8.958, 22.726], [0.189, 7.787, 14.269], [0.911, 3.701, 22.369], [2.372, 0.201, 20.968], [4.9, 3.704, 20.773], [1.171, 8.798, 15.723], [1.197, 0.103, 17.579], [3.789, 10.051, 16.748], [6.152, 3.708, 22.361], [5.568, 7.245, 16.564], [9.136, 5.754, 19.143], [7.3, 5.459, 22.791], [9.269, 2.034, 18.955], [2.374, 3.704, 20.971], [10.115, 8.957, 22.746], [6.863, 1.366, 13.585], [4.469, 3.722, 16.14], [2.061, 1.95, 22.786], [6.356, 3.541, 18.117], [6.152, 7.209, 22.358], [5.038, 0.698, 14.289], [3.03, 7.066, 16.542], [7.691, 2.333, 17.233], [8.513, 5.865, 15.833], [1.28, 8.967, 12.9], [3.491, 1.954, 21.254], [7.302, 1.96, 22.796], [7.624, 0.21, 20.98], [7.545, 9.236, 17.47], [7.299, 8.96, 22.792], [3.49, 5.456, 21.254], [4.773, 10.496, 18.591], [2.371, 7.204, 20.967], [8.742, 8.96, 21.272], [3.833, 1.826, 19.004], [1.074, 5.539, 19.153], [6.051, 8.877, 18.722], [4.899, 0.207, 20.773], [10.119, 1.951, 22.742], [10.15, 0.197, 20.787], [2.214, 8.597, 17.459], [0.574, 4.039, 15.471], [6.554, 0.74, 17.867], [3.904, 10.151, 14.975], [2.68, 5.593, 12.584], [6.032, 6.52, 18.636], [7.935, 9.057, 14.258], [8.458, 1.95, 12.449], [5.018, 9.611, 11.281], [7.315, 9.991, 12.978], [6.778, 4.924, 15.594], [8.547, 7.385, 14.291], [8.82, 9.189, 19.17]]}, "structure_after_r2SCAN": {"cell_angstrom": [10.5, 10.5, 28.0], "elements": "Si O O O O O Si O O O O O Si Si O Si O O O Si O O O Si O Si Si Si O O Si Si O Si Si Si O O O Si Si O Si O O Si O O O O O Si O Si O O O O Si O Si O Si O O O O O O O O O O O O O O O Hf Hf O O O O O Hf Hf Hf Hf O O O O O O O Hf O Hf Hf O Hf O Hf Hf O O O O O Hf O O O O O O Hf O O O Hf O O Hf Hf O Hf O O Hf O Hf Hf O Hf O O O O O O Hf Hf O Ge La La Ge O O O O O O", "tags": "11011111001111111000010010000111011000100000100000101010101000101110011111122212122121211121221121222221222111211212211212111112221221221112221111111111111", "positions_angstrom": [[9.985, 2.142, 11.821], [2.026, 4.306, 14.248], [5.498, 1.942, 7.773], [8.154, 7.383, 17.133], [8.394, 5.61, 11.936], [3.75, 7.522, 10.181], [2.478, 6.71, 9.426], [0.534, 1.09, 12.564], [8.62, 5.064, 6.673], [3.021, 6.167, 7.979], [3.02, 0.47, 11.995], [6.372, 4.256, 11.061], [5.221, 8.116, 10.563], [5.291, 3.425, 11.937], [9.645, 9.656, 14.461], [9.694, 5.036, 12.714], [6.111, 6.895, 11.244], [2.45, 4.68, 5.77], [6.457, 4.384, 8.002], [3.416, 8.642, 6.234], [3.221, 0.674, 7.413], [7.895, 5.833, 9.394], [1.993, 8.897, 7.03], [6.089, 3.212, 6.951], [4.552, 5.862, 14.476], [8.752, 9.887, 7.295], [2.376, 6.126, 6.465], [6.188, 8.374, 7.785], [5.011, 3.895, 5.947], [5.524, 1.734, 11.795], [5.39, 4.484, 14.938], [4.409, 0.589, 11.215], [9.232, 0.253, 5.996], [7.192, 5.665, 10.86], [0.137, 6.809, 19.175], [0.744, 7.982, 7.557], [3.233, 3.182, 7.766], [9.786, 8.64, 7.468], [1.192, 7.679, 9.09], [7.53, 5.58, 7.789], [8.826, 3.444, 6.574], [0.48, 1.343, 7.613], [0.002, 1.269, 6.054], [3.533, 9.895, 5.204], [1.993, 5.583, 10.401], [3.462, 3.5, 6.166], [7.404, 2.807, 6.103], [4.726, 8.61, 7.167], [8.807, 0.345, 8.615], [3.287, 2.171, 5.26], [4.158, 8.458, 14.484], [3.953, 1.818, 8.315], [0.282, 6.267, 12.856], [2.821, 0.724, 5.807], [3.807, 3.775, 11.659], [9.991, 2.781, 5.647], [5.701, 3.555, 13.565], [9.069, 2.975, 8.116], [4.363, 7.168, 15.516], [6.768, 6.92, 7.367], [9.789, 1.638, 8.674], [0.836, 6.633, 6.627], [1.74, 0.045, 12.854], [7.237, 9.408, 7.121], [4.006, 1.26, 9.806], [10.179, 1.845, 10.224], [7.459, 2.035, 15.324], [3.229, 7.18, 5.553], [1.272, 0.677, 5.293], [9.325, 4.588, 14.237], [10.394, 3.728, 12.021], [6.156, 8.574, 9.348], [4.15, 5.369, 18.961], [0.653, 8.137, 18.45], [9.142, 4.152, 17.0], [10.267, 5.534, 22.711], [2.21, 5.54, 22.75], [7.778, 3.792, 20.942], [10.453, 4.039, 18.582], [1.062, 0.285, 22.331], [7.001, 9.49, 15.587], [10.304, 3.784, 20.753], [2.211, 9.034, 22.75], [0.076, 6.259, 15.68], [5.011, 5.546, 22.692], [10.224, 0.231, 18.69], [3.642, 9.039, 21.215], [0.374, 0.322, 15.631], [4.457, 3.65, 18.094], [0.115, 2.164, 15.254], [5.013, 2.046, 22.693], [2.295, 0.336, 14.441], [10.304, 7.286, 20.754], [5.053, 7.291, 20.733], [9.191, 0.307, 16.965], [3.473, 9.144, 19.078], [8.895, 5.542, 21.238], [1.346, 3.632, 17.335], [8.894, 2.042, 21.238], [1.062, 7.287, 22.332], [7.78, 7.294, 20.942], [6.303, 0.294, 22.325], [5.012, 9.043, 22.689], [0.216, 7.814, 14.246], [1.063, 3.786, 22.332], [2.524, 0.286, 20.932], [5.052, 3.789, 20.737], [1.204, 8.829, 15.697], [1.288, 0.171, 17.512], [3.876, 10.099, 16.704], [6.304, 3.793, 22.325], [5.59, 7.186, 16.513], [9.247, 5.853, 19.104], [7.452, 5.544, 22.755], [9.37, 2.12, 18.942], [2.526, 3.789, 20.935], [10.267, 9.042, 22.71], [6.902, 1.395, 13.546], [4.524, 3.753, 16.094], [2.213, 2.035, 22.75], [6.426, 3.64, 18.056], [6.304, 7.294, 22.322], [5.082, 0.73, 14.25], [3.048, 7.108, 16.467], [7.762, 2.421, 17.175], [8.534, 5.91, 15.788], [1.308, 8.988, 12.891], [3.643, 2.039, 21.218], [7.454, 2.045, 22.76], [7.776, 0.295, 20.943], [7.66, 9.333, 17.444], [7.451, 9.045, 22.756], [3.642, 5.541, 21.218], [4.873, 10.571, 18.539], [2.523, 7.289, 20.93], [8.894, 9.045, 21.236], [3.951, 1.902, 18.978], [1.181, 5.613, 19.118], [6.145, 8.951, 18.651], [5.051, 0.292, 20.736], [10.271, 2.036, 22.706], [10.302, 0.282, 20.751], [2.309, 8.674, 17.403], [0.621, 4.08, 15.444], [6.65, 0.821, 17.829], [3.96, 10.171, 14.926], [2.676, 5.534, 12.485], [6.15, 6.582, 18.594], [7.956, 9.078, 14.228], [8.499, 1.969, 12.43], [5.009, 9.578, 11.291], [7.342, 10.015, 12.95], [6.824, 4.936, 15.498], [8.566, 7.406, 14.248], [8.937, 9.276, 19.14]]}, "run_times": ["melt and quench of 2 cells with the learned potential PET-MAD, 64 runs (155 atoms): 2,180 to 5,433 s each on 4 vCPUs (AMD EPYC, Intel Xeon).", "r²SCAN relaxation, 128 runs (155 atoms): 104 to 811 s each on 16 vCPUs (AMD EPYC, Intel Xeon).", "HSE06 single point, 4 runs (155 atoms): 494 to 588 s each on 16 vCPUs (AMD EPYC)."]}